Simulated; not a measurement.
{"material": "amorphous SiO₂/largely crystalline HfO₂ with an oxide layer of 75% Gd and 25% V", "family": "dipole layers between amorphous silica and largely crystalline hafnia", "design": {"dopant": "V", "codopant": "Gd", "share": 75}, "added_cations_1e14_per_cm2": {"Gd": 5.44, "V": 1.81}, "method": "Learned potentials made this structure. NEP89 quenched the two films, and PET-MAD relaxed them, and then, with every mass set to 25 u, melted the middle of the stack at 5000 K, held it at 3200 K for 4.5 ps, cooled it to 1400 K in 9 ps and then to 100 K, and relaxed it. r²SCAN in VASP at 420 eV (PAW, Γ point, dipole correction) then relaxed it for up to 12 steps, towards 0.12 eV/Å. Atoms tagged 0 stayed where the potentials put them, and those tagged 2 moved as one body. A threshold shift is the vacuum step of a blank, which is the same stack with a layer of HfO₂, less this stack's. The learned potential is poor for open 4f shells, so it melted Y in place of Gd, and only the DFT relaxation tells the two apart. There Gd is trivalent, with its 4f electrons held in the core, so their levels are left out of the gap. Our DFT code has no PAW file of Eu, Gd or Yb with 4f in the core, so VASP calculated these cells. The undoped ones are our DFT code's.", "check_against_measurements": "This method missed its check: for six elements, differences between mean shifts were 0.32 V off, where 0.25 was allowed and predicting no change gives 0.44. That supports a large change's direction, and not its size. The other quantities are unchecked. Measured with Gd alone, in other stacks: about −0.35 V from a cap of unknown dose, though +0.11 V without the gate's silicon overlayer (Caraveo-Frescas et al., Applied Physics Letters, 2012). No measured shift was compared for V.", "limits": "There is no silicon channel, gate metal or fixed charge, and the layer was put at the interface by hand. The potentials have no explicit long-range electrostatics. PET-MAD's energies favour large dipoles more than r²SCAN's do, so it probably exaggerates differences between layers. The slab's free faces can set its gap. The melt's height is fixed by an assumed volume for each oxide, which the added thickness mostly repeats.", "note": "This is one small glass. Its step scatters from glass to glass by 0.6 to 1.2 V, depending on the layer, so only the mean of many is a prediction. A state's shares are of its weight inside VASP's PAW spheres, and another division would give other shares.", "zero_of_the_shifts": "The blank only adds HfO₂ to HfO₂, which should shift nothing, yet its vacuum step lies 0.26 ± 0.05 V from that of the stack with no layer, for an unknown cause. So the zero of these shifts is unsure by about that much, and those from the blank were mostly more negative than the measured ones.", "threshold_shift_of_all_cells_V": {"mean": -0.349, "standard_error": 0.066, "cells": 128, "mean_from_the_stack_with_no_layer": -0.084}, "r2SCAN": {"vacuum_step_hafnia_less_silica_eV": -0.545, "slab_gap_eV": 1.74, "highest_filled_state_shares": {"Si": 0.0, "O": 0.95, "Hf": 0.05, "V": 0.0, "Gd": 0.0}, "lowest_empty_state_shares": {"Si": 0.0, "O": 0.14, "Hf": 0.02, "V": 0.82, "Gd": 0.02}, "threshold_shift_V": -1.477, "largest_force_left_eV_per_angstrom": 0.385, "dopants": {"Gd": {"effective_coordination_number": 4.95, "oxygen_bond_angstrom": 2.272, "share_of_its_oxygens_on_Si": 0.48, "share_of_its_oxygens_on_Hf": 0.41}, "V": {"effective_coordination_number": 4.17, "oxygen_bond_angstrom": 1.786, "share_of_its_oxygens_on_Si": 0.1, "share_of_its_oxygens_on_Hf": 0.6}}, "Si_O_Si_bridges": 43, "oxygens_on_one_Si": 10, "O_O_bonds": 0}, "structure_from_the_learned_potentials": {"cell_angstrom": [10.5, 10.5, 30.0], "elements": "Si O Si O Si O Si Si O O O Si O Si O O O Si O O O O Si O Si O O O O Si O O O O O O Si Si Si Si Si O O O O O Si O O O O O O O O O Si O O O Si Si O O O Si O Si O O Si Si O O Hf Hf O O Hf O Hf O O O O Hf Hf O Hf O Hf O O Hf O O O O O Hf O Hf O O O O Hf O O O O Hf O O Hf O O Hf Hf O O Hf O Hf Hf O Hf O O O Hf O O O Hf O O O O O O Hf Hf O O O O V Gd Gd Gd V O O O O O Gd O O O Gd O Gd O O", "tags": "0101000011111101111111011001100100101110100001111000001000010100110100101212211221211221122211122111212111112212111122111222121212212212221212221111111111111111111111", "positions_angstrom": [[3.743, 9.258, 7.514], [5.707, 4.119, 10.501], [0.996, 9.025, 6.672], [3.755, 2.588, 11.301], [5.669, 6.847, 7.68], [3.729, 0.395, 7.727], [1.188, 6.043, 6.353], [9.689, 3.949, 6.121], [6.554, 8.12, 12.968], [2.679, 8.523, 12.758], [2.282, 5.073, 14.687], [8.709, 1.746, 9.447], [1.636, 7.098, 10.226], [3.339, 2.172, 12.794], [6.398, 7.084, 9.105], [10.186, 8.462, 17.303], [4.454, 2.461, 13.963], [6.085, 7.598, 14.446], [0.467, 4.728, 10.131], [9.153, 1.166, 10.876], [5.22, 6.179, 14.23], [1.904, 2.873, 13.205], [3.985, 4.706, 6.474], [9.174, 1.947, 13.523], [9.287, 3.404, 14.439], [5.349, 4.508, 5.548], [6.988, 3.467, 7.382], [10.28, 4.492, 13.626], [2.309, 10.383, 15.916], [10.188, 5.199, 8.787], [9.614, 4.097, 7.749], [3.178, 0.546, 12.816], [8.946, 6.193, 9.071], [3.477, 3.138, 6.713], [1.901, 5.401, 12.228], [4.702, 2.614, 8.794], [7.264, 3.91, 10.861], [7.896, 8.757, 12.311], [4.275, 3.526, 10.091], [4.295, 1.884, 7.41], [1.432, 4.428, 13.505], [2.595, 9.152, 6.364], [4.532, 5.652, 7.724], [8.241, 4.316, 5.416], [0.747, 9.041, 8.283], [3.14, 4.716, 9.974], [1.834, 5.517, 10.591], [7.994, 8.157, 10.779], [7.327, 7.309, 15.425], [8.18, 1.117, 6.378], [0.695, 7.567, 6.006], [9.844, 1.242, 8.387], [0.072, 10.287, 6.184], [0.232, 5.026, 5.535], [1.633, 9.748, 10.727], [2.716, 5.594, 5.949], [6.854, 4.629, 6.23], [5.634, 1.477, 6.597], [7.288, 1.22, 8.788], [8.353, 3.329, 9.789], [9.772, 1.103, 6.736], [8.308, 1.399, 12.245], [5.046, 8.304, 7.177], [3.22, 8.6, 8.907], [7.632, 5.489, 11.115], [7.73, 6.742, 10.025], [6.85, 6.189, 6.74], [1.742, 8.611, 9.572], [0.929, 5.877, 7.964], [10.278, 2.436, 5.937], [1.971, 9.884, 12.345], [7.044, 1.832, 7.292], [4.126, 6.228, 18.836], [3.053, 2.984, 22.571], [5.361, 1.442, 18.682], [1.804, 6.476, 24.158], [5.907, 4.731, 24.581], [1.903, 7.325, 18.592], [2.98, 10.006, 20.39], [0.658, 4.727, 24.584], [1.805, 2.978, 24.158], [4.184, 1.255, 20.855], [8.302, 2.978, 22.572], [5.303, 1.344, 16.724], [1.144, 7.839, 15.235], [9.716, 8.226, 23.054], [7.054, 2.979, 24.158], [4.206, 4.754, 20.934], [2.828, 2.927, 20.467], [0.66, 8.227, 24.578], [4.467, 8.23, 23.053], [5.582, 9.98, 22.768], [9.73, 6.407, 19.045], [8.126, 6.397, 20.407], [8.997, 9.81, 15.498], [0.66, 1.229, 24.581], [8.301, 6.482, 22.571], [9.412, 1.292, 20.929], [9.455, 2.957, 18.948], [1.817, 8.688, 16.874], [3.101, 4.732, 24.53], [0.232, 8.225, 19.45], [0.33, 6.475, 22.768], [4.393, 10.065, 18.834], [6.97, 8.282, 20.395], [4.155, 3.048, 18.957], [8.017, 9.956, 20.553], [9.398, 8.11, 20.993], [0.332, 2.979, 22.767], [3.051, 9.978, 22.57], [1.651, 8.282, 20.895], [9.717, 4.727, 23.055], [1.691, 4.898, 20.446], [6.768, 6.25, 18.829], [0.232, 1.222, 19.284], [4.47, 4.758, 16.76], [8.352, 1.232, 24.529], [1.803, 9.977, 24.155], [0.242, 4.553, 19.115], [6.913, 1.047, 20.134], [1.429, 2.835, 18.961], [9.717, 1.229, 23.054], [5.909, 1.229, 24.583], [7.053, 6.479, 24.157], [5.548, 4.675, 19.339], [3.102, 8.229, 24.528], [2.848, 6.637, 20.485], [3.101, 1.23, 24.523], [1.525, 9.935, 18.772], [8.348, 4.73, 24.526], [4.467, 4.73, 23.054], [6.94, 4.674, 20.808], [8.352, 8.229, 24.53], [8.301, 9.98, 22.572], [8.049, 2.932, 20.39], [5.581, 2.979, 22.769], [3.052, 6.479, 22.571], [5.91, 8.232, 24.58], [9.53, 9.912, 19.266], [0.328, 9.978, 22.768], [3.347, 7.302, 16.473], [4.469, 1.229, 23.052], [7.055, 9.979, 24.159], [5.58, 6.481, 22.766], [0.722, 10.422, 13.163], [6.696, 3.114, 18.779], [10.214, 2.844, 15.606], [8.994, 9.86, 17.217], [5.658, 4.14, 14.955], [4.319, 0.3, 15.126], [9.454, 7.606, 14.99], [3.201, 5.763, 17.317], [9.999, 0.765, 17.294], [1.727, 5.009, 17.529], [7.405, 9.676, 17.891], [9.197, 8.243, 13.069], [4.983, 8.72, 14.945], [3.054, 7.064, 14.161], [4.22, 8.196, 20.782], [7.809, 3.971, 14.73], [9.457, 4.654, 20.86], [0.245, 0.834, 15.001], [1.684, 1.121, 20.722], [5.626, 8.18, 18.74], [7.301, 2.711, 12.008], [7.675, 10.417, 12.478]]}, "structure_after_r2SCAN": {"cell_angstrom": [10.5, 10.5, 30.0], "elements": "Si O Si O Si O Si Si O O O Si O Si O O O Si O O O O Si O Si O O O O Si O O O O O O Si Si Si Si Si O O O O O Si O O O O O O O O O Si O O O Si Si O O O Si O Si O O Si Si O O Hf Hf O O Hf O Hf O O O O Hf Hf O Hf O Hf O O Hf O O O O O Hf O Hf O O O O Hf O O O O Hf O O Hf O O Hf Hf O O Hf O Hf Hf O Hf O O O Hf O O O Hf O O O O O O Hf Hf O O O O V Gd Gd Gd V O O O O O Gd O O O Gd O Gd O O", "tags": "0101000011111101111111011001100100101110100001111000001000010100110100101212211221211221122211122111212111112212111122111222121212212212221212221111111111111111111111", "positions_angstrom": [[3.743, 9.258, 7.514], [5.7, 4.072, 10.539], [0.996, 9.025, 6.672], [3.738, 2.455, 11.214], [5.669, 6.847, 7.68], [3.729, 0.395, 7.727], [1.188, 6.043, 6.353], [9.689, 3.949, 6.121], [6.491, 7.961, 12.869], [2.624, 8.519, 12.845], [2.282, 4.69, 14.774], [8.709, 1.714, 9.456], [1.669, 7.035, 10.252], [3.302, 2.025, 12.693], [6.398, 7.084, 9.105], [9.695, 7.462, 16.892], [4.42, 2.235, 13.832], [5.918, 7.15, 14.161], [0.45, 4.696, 10.134], [9.12, 1.094, 10.874], [5.042, 5.786, 13.7], [1.856, 2.733, 13.035], [3.985, 4.706, 6.474], [9.071, 1.745, 13.556], [9.261, 3.083, 14.559], [5.349, 4.508, 5.548], [6.988, 3.467, 7.382], [10.276, 4.238, 13.81], [1.932, 9.667, 15.761], [10.188, 5.199, 8.787], [9.614, 4.097, 7.749], [3.006, 0.437, 12.65], [8.946, 6.193, 9.071], [3.477, 3.138, 6.713], [1.806, 5.299, 12.31], [4.702, 2.614, 8.794], [7.259, 3.854, 10.882], [7.891, 8.589, 12.318], [4.273, 3.485, 10.105], [4.295, 1.884, 7.41], [1.401, 4.192, 13.525], [2.595, 9.152, 6.364], [4.532, 5.652, 7.724], [8.241, 4.316, 5.416], [0.747, 9.041, 8.283], [3.133, 4.681, 10.052], [1.809, 5.457, 10.64], [7.991, 8.128, 10.746], [7.04, 6.579, 15.163], [8.18, 1.117, 6.378], [0.695, 7.567, 6.006], [9.844, 1.242, 8.387], [0.072, 10.287, 6.184], [0.232, 5.026, 5.535], [1.544, 9.646, 10.697], [2.716, 5.594, 5.949], [6.854, 4.629, 6.23], [5.634, 1.477, 6.597], [7.288, 1.22, 8.788], [8.363, 3.294, 9.816], [9.772, 1.103, 6.736], [8.255, 1.256, 12.235], [5.046, 8.304, 7.177], [3.22, 8.6, 8.907], [7.633, 5.444, 11.114], [7.722, 6.711, 10.022], [6.85, 6.189, 6.74], [1.732, 8.541, 9.55], [0.929, 5.877, 7.964], [10.278, 2.436, 5.937], [1.809, 9.781, 12.304], [7.044, 1.832, 7.292], [3.587, 5.175, 18.485], [2.48, 1.847, 22.167], [4.814, 0.328, 18.47], [1.231, 5.339, 23.753], [5.334, 3.594, 24.177], [1.393, 6.257, 18.122], [2.414, 8.887, 20.047], [0.085, 3.59, 24.18], [1.232, 1.841, 23.753], [3.649, 0.138, 20.468], [7.73, 1.841, 22.167], [4.911, 0.242, 16.541], [0.895, 7.148, 14.965], [9.143, 7.089, 22.649], [6.482, 1.842, 23.754], [3.647, 3.627, 20.533], [2.278, 1.858, 20.064], [0.087, 7.09, 24.173], [3.894, 7.093, 22.649], [5.009, 8.843, 22.364], [9.206, 5.269, 18.601], [7.564, 5.271, 19.985], [8.497, 9.091, 15.222], [0.087, 0.092, 24.176], [7.728, 5.344, 22.166], [8.829, 0.163, 20.573], [8.899, 1.841, 18.618], [1.507, 7.898, 16.683], [2.528, 3.595, 24.125], [-0.333, 7.072, 19.019], [-0.243, 5.338, 22.364], [3.75, 8.958, 18.463], [6.402, 7.118, 20.004], [3.605, 1.944, 18.575], [7.455, 8.776, 20.149], [8.841, 6.958, 20.576], [-0.241, 1.842, 22.363], [2.478, 8.841, 22.165], [1.069, 7.122, 20.458], [9.144, 3.59, 22.65], [1.137, 3.795, 20.0], [6.259, 5.116, 18.382], [-0.326, 0.122, 19.029], [4.238, 3.979, 16.478], [7.779, 0.095, 24.125], [1.23, 8.84, 23.75], [-0.31, 3.412, 18.687], [6.373, -0.098, 19.808], [0.874, 1.709, 18.582], [9.144, 0.092, 22.649], [5.336, 0.092, 24.178], [6.48, 5.342, 23.752], [4.987, 3.586, 18.911], [2.529, 7.092, 24.124], [2.305, 5.518, 20.08], [2.528, 0.093, 24.118], [0.966, 8.864, 18.477], [7.776, 3.593, 24.122], [3.894, 3.593, 22.65], [6.379, 3.598, 20.403], [7.779, 7.092, 24.125], [7.728, 8.843, 22.168], [7.481, 1.835, 20.03], [5.008, 1.842, 22.365], [2.479, 5.342, 22.166], [5.337, 7.094, 24.176], [9.014, 8.788, 18.922], [-0.245, 8.841, 22.363], [3.146, 6.684, 16.35], [3.896, 0.092, 22.648], [6.482, 8.842, 23.754], [5.008, 5.344, 22.362], [0.524, 10.267, 13.071], [6.135, 1.99, 18.471], [10.059, 2.374, 15.741], [8.472, 8.833, 16.894], [5.639, 3.936, 14.737], [3.924, -0.333, 14.833], [9.234, 6.605, 14.699], [2.736, 4.872, 16.801], [9.514, -0.218, 17.082], [1.43, 3.914, 17.187], [6.898, 8.553, 17.592], [9.128, 7.872, 13.013], [4.754, 8.128, 14.762], [2.945, 6.787, 13.995], [3.643, 7.092, 20.426], [7.878, 3.866, 14.784], [8.911, 3.544, 20.452], [-0.137, 0.223, 15.055], [1.162, 0.04, 20.396], [5.013, 7.067, 18.29], [7.271, 2.614, 12.01], [7.685, 10.251, 12.473]]}, "run_times": ["melt and quench of 2 cells with the learned potential PET-MAD, 64 runs (166 atoms): 2,123 to 7,068 s each on 4 vCPUs (AMD EPYC, Intel Xeon).", "r²SCAN relaxation in VASP, 128 runs (166 atoms): 1,186 to 7,533 s each on 16 vCPUs (AMD EPYC, Intel Xeon).", "HSE06 single point in VASP, 4 runs (166 atoms): 1,596 to 2,105 s each on 16 vCPUs (AMD EPYC)."]}